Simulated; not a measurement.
{"subject": "A step of wet etching: the Si–Si bond of SiF₂–Si on an edge of a ten-atom cage cut from silicon and capped with H, as on a (100) face, attacked in water by HO₂⁻, as an oxidant, with 3 further water molecules", "context": "The cluster is a free molecule that stands for one site of silicon, with no lattice to hold it. The etchant is met in the SC-1 clean. Clusters and etchants are crossed systematically, so this needn't be a workable etch, and one step's rate isn't a film's etch rate.", "cluster_smiles": "F[Si:1]1(F)[SiH]2[SiH2][SiH]3[SiH2][SiH]([SiH2]2)[SiH2][SiH:2]1[SiH2]3", "etchant_smiles": "[O-:3][OH:4]", "numbered_atoms": "1 is the centre, 2 leaves it, and 3 or an atom like it attacks, and parts from 4. Protons on N, O, S and halogens are free to move, so the names are of the starting forms.", "total_charge": -1, "method": {"search": "A learned potential (OrbMol-v2), with a correction for the solvent that we fitted to DFT, searched at random for the complexes, intermediates and saddles, with protons passing directly or by way of the other molecules. It kept only paths on which the named etchant breaks the named bond, though a water may bind the centre too, and which leave the cluster's other bonds whole. So an attack by another of the molecules, on another bond or on a capping group may be faster. Most of that search ran on a quicker network that we taught to copy the potential, which then refined the lowest. All structures are closed shells, so no path by way of radicals, or of the solid's own electrons and holes, was searched.", "structures_and_vibrations": "B3LYP-D4 in PySCF, in a C-PCM continuum of water with SMD's radii (but at least 2 Å for metals), then converged the lowest candidates, followed each saddle downhill to both its ends by relaxations in short steps, and gave the vibrations, by differences of its forces. Its basis is def2-SVP on H to F, and def2-TZVP on heavier atoms without the main groups' f functions, with diffuse functions on N, chalcogens and halogens. Every structure, vibration and energy here is from DFT or beyond. ", "energies": "Final energies are single points by PySCF, in the def2-TZVPD basis with density fitting, in SMD's continuum of water at 25 °C, with SMD18's radii for Br and I and at least 2 Å for each metal. Elements past Kr have def2's scalar-relativistic core potentials, and there is no other relativity, no spin–orbit coupling and no counterpoise correction. The second continuum is C-PCM, with 1.2 times the van der Waals radii (1.32 Å for H, and at least 2.4 Å for metals) and no surface tensions. The values in a vacuum are on the same structures. There most ions with two or more negative charges don't bind their last electrons, which only the basis holds in. CCSD(T) is a composite estimate of its basis limit in a vacuum, with ωB97M-V's solvation energy added: Hartree–Fock in quadruple zeta, MP2's correlation extrapolated from triple and quadruple zeta (both by PySCF), and Psi4's DLPNO-CCSD(T) less its local MP2 in triple zeta, with its normal cut-offs, but for a tight one on pairs and looser ones on triples. The bases are jun-cc-pV(n+d)Z for H, B to F and Al to Cl, cc-pwCVnZ for the d block, and aug-cc-pwCVnZ less its highest diffuse shell for the heavier p block, with core potentials from Cu on. The d block's outer cores and the heavier p block's d shells are correlated, and other cores are frozen. On 14 small reactions of ours, the local approximation was 0.014 eV (0.6% of their mean size) from canonical CCSD(T) on average, and at most 0.04 eV (3%), and bound every complex a little too weakly.", "charges_and_bond_orders": "Charges, Wiberg's bond orders (both in intrinsic atomic orbitals) and frontier levels are ωB97M-V's in SMD. Atoms are numbered by their lines in that point's own structure, and angles are in degrees.", "free_energies": "A free energy adds to each method's energy the zero-point and thermal terms of a rigid rotor and harmonic oscillator, with Grimme's free-rotor entropy for soft modes, at 1 mol/L. Each state is the lowest arrangement that was found for it, with no symmetry number or entropy of conformers, so values are for one bond. Changes of conformer and of hydrogen bonds, the moves of protons away from an intermediate's centre or within the reactants' and products' complexes, and a metal's uptake of water are all taken to be fast.", "barriers_and_rates": "The barrier is the largest rise in free energy along the path, from the separate reactants, their complex, or any intermediate that is reached before that rise's top. B3LYP-D4, with estimated thermal terms, judges which minima off the path are so reached. But where such a minimum seemed deep enough to raise the barrier, and its way in lay within about 30 kJ/mol of that top, ωB97M-V at 25 °C settles it for all methods. Every method's barrier is along the path that is lowest by ωB97M-V, which needn't be its own lowest. Rates are Eyring's, with no tunnelling or recrossing. The continuum is that of pure water at 25 °C at every temperature, which is a rough stand-in for a hot or concentrated bath, and its own entropy is counted in the energy. Bringing molecules together costs a gas's entropy here, so a barrier from the separate reactants probably grows too fast with temperature, by roughly 15 kJ/mol in 100 K, and these rates give no reliable activation energy."}, "known_errors": "These calculations missed their check against measurements, in every method. On 31 measured rates of molecules in water, ωB97M-V's barriers are 13 kJ/mol (17%) off on average, which is over a hundredfold in rate. It orders 49 of 53 clearly different pairs of molecules' rates rightly, but its differences are about as far off as the measured ones are large. Against 19 etch rates of Si, Ge and their compounds, each taken as one site's barrier, it's 27 kJ/mol (30%) off, and orders only 16 of 21 clear pairs rightly, so it doesn't predict selectivities. Its 22 activation energies are 30 kJ/mol (51%) too low on average. No molecule tested an oxidation, fluoride's attack on Si, or any bond of Si or Ge but Si–O, and nothing tested HfO₂, ZrO₂, a low-k film or any III–V compound but AlN. For Si–Si and Si–H bonds, ωB97M-V's barriers are 4 kJ/mol (5%) off on average against five etch rates of silicon, in baths with no oxidant. In our oxidations by peroxides, ωB97M-V is on average 14 kJ/mol (about 12% of the barrier) above CCSD(T) at 100 highest saddles whose O–O is over 1.7 Å, by up to 49, but on average level with it at 292 shorter ones. So a barrier with a long O–O is probably too high, and its choice between two mechanisms with unlike O–O lengths is unreliable. The products' complex is the lowest oxidised form that was found, which may lie further steps beyond the last saddle. In our own tests, three new searches in place of the one, with an earlier and less thorough way of following them up, moved 102 barriers by 4 kJ/mol (6%) on average, 13 of them by over 10, and by at most 26. Converging and vibrating the structures again in a triple-zeta basis on every atom moved 21 smaller cases' barriers by 1.2 kJ/mol (1.4%) on average, and by at most 4. The forces leave out the grid's response. Adding it, on a finer grid, moved 34 structures' free energies by 0.3 kJ/mol on average (0.4% of a typical barrier), and by at most 3.", "separate_reactants": {"about": "The zero of every level is the cluster alone at 1 mol/L, and the etchant together with its waters at 1 mol/L, each in the continuum. The etchant's waters are arranged as in a further search, for forms with fewer hydrogen bonds, whose softer vibrations lower the free energy. ", "cluster": {"centre": "Si2", "centre's_charge": 1.21, "centre's_neighbours": [{"atoms": "Si2–Si11", "group": "SiH(Si)(Si), which leaves", "length_ang": 2.346, "bond_order": 0.93, "charge": -0.04}, {"atoms": "Si2–F1", "group": "F", "length_ang": 1.63, "bond_order": 0.63, "charge": -0.58, "hydrogen_bonds_accepted": 0, "angle_from_the_leaving_atom": 110}, {"atoms": "Si2–F3", "group": "F", "length_ang": 1.63, "bond_order": 0.63, "charge": -0.58, "hydrogen_bonds_accepted": 0, "angle_from_the_leaving_atom": 110}, {"atoms": "Si2–Si4", "group": "SiH(Si)(Si)", "length_ang": 2.348, "bond_order": 0.93, "charge": -0.04, "angle_from_the_leaving_atom": 115}], "highest_filled_eV": -9.272, "lowest_empty_eV": 0.209}, "etchant_with_its_waters": {"molecules": "HO₂⁻ + 3 H₂O", "highest_filled_eV": -8.871, "imaginary_modes_counted_as_real_per_cm": ["54i"]}}, "mechanism": "oxidation in several steps", "lowest_path_found": [{"point": "the reactants' complex", "molecules": "Si₁₀H₁₄F₂ + HO₂⁻ + 3 H₂O", "free_energy_at_25_C_kJ_per_mol": {"ωB97M-V": 35.9, "PBE0-D3(BJ)": 49.2, "r²SCAN-D4": 36.7, "LC-ωPBE-D3(BJ)": 46.0, "ωB97M-V in C-PCM": 35.5}, "energy_without_thermal_terms_by_ωB97M-V_kJ_per_mol": -40.6, "centre": "Si2", "centre's_charge": 1.2, "centre's_neighbours": [{"atoms": "Si2–Si11", "group": "SiH(Si)(Si), which leaves", "length_ang": 2.345, "bond_order": 0.93, "charge": -0.02}, {"atoms": "Si2–F1", "group": "F", "length_ang": 1.623, "bond_order": 0.64, "charge": -0.57, "hydrogen_bonds_accepted": 0, "angle_from_the_leaving_atom": 114}, {"atoms": "Si2–F3", "group": "F", "length_ang": 1.641, "bond_order": 0.6, "charge": -0.59, "hydrogen_bonds_accepted": 0, "angle_from_the_leaving_atom": 106}, {"atoms": "Si2–Si4", "group": "SiH(Si)(Si)", "length_ang": 2.344, "bond_order": 0.93, "charge": -0.03, "angle_from_the_leaving_atom": 115}]}, {"point": "held point 1", "what": "No lower saddle was found for this part, in which Si2–O13 forms. In its place this is the structure relaxed with Si2–O13 held apart, from which DFT falls to the bonded side when it's let go.", "force_left_on_that_bond_eV_per_ang": 0.15, "free_energy_at_25_C_kJ_per_mol": {"ωB97M-V": 39.2, "PBE0-D3(BJ)": 47.9, "r²SCAN-D4": 38.2, "LC-ωPBE-D3(BJ)": 46.5, "ωB97M-V in C-PCM": 40.9}, "energy_without_thermal_terms_by_ωB97M-V_kJ_per_mol": -36.7, "centre": "Si2", "centre's_charge": 1.21, "centre's_neighbours": [{"atoms": "Si2–Si11", "group": "SiH(Si)(Si), which leaves", "length_ang": 2.346, "bond_order": 0.93, "charge": -0.03}, {"atoms": "Si2–F1", "group": "F", "length_ang": 1.64, "bond_order": 0.6, "charge": -0.59, "hydrogen_bonds_accepted": 0, "angle_from_the_leaving_atom": 106}, {"atoms": "Si2–F3", "group": "F", "length_ang": 1.624, "bond_order": 0.64, "charge": -0.57, "hydrogen_bonds_accepted": 0, "angle_from_the_leaving_atom": 114}, {"atoms": "Si2–Si4", "group": "SiH(Si)(Si)", "length_ang": 2.344, "bond_order": 0.93, "charge": -0.02, "angle_from_the_leaving_atom": 115}, {"atoms": "Si2–O13", "group": "O(O)", "length_ang": 3.365, "bond_order": 0, "charge": -0.56, "hydrogen_bonds_accepted": 2, "angle_from_the_leaving_atom": 82}]}, {"point": "intermediate 1", "what": "an adduct", "molecules": "Si₁₀H₁₅O₂F₂⁻ + 3 H₂O", "free_energy_at_25_C_kJ_per_mol": {"ωB97M-V": -33.3, "PBE0-D3(BJ)": -21.0, "r²SCAN-D4": -31.7, "LC-ωPBE-D3(BJ)": -22.6, "ωB97M-V in C-PCM": -40.3}, "energy_without_thermal_terms_by_ωB97M-V_kJ_per_mol": -117.1, "centre": "Si2", "centre's_charge": 1.25, "centre's_neighbours": [{"atoms": "Si2–Si11", "group": "SiH(Si)(Si), which leaves", "length_ang": 2.357, "bond_order": 0.88, "charge": -0.04}, {"atoms": "Si2–F1", "group": "F", "length_ang": 1.743, "bond_order": 0.46, "charge": -0.65, "hydrogen_bonds_accepted": 0, "angle_from_the_leaving_atom": 93}, {"atoms": "Si2–F3", "group": "F", "length_ang": 1.668, "bond_order": 0.58, "charge": -0.6, "hydrogen_bonds_accepted": 0, "angle_from_the_leaving_atom": 118}, {"atoms": "Si2–Si4", "group": "SiH(Si)(Si)", "length_ang": 2.377, "bond_order": 0.85, "charge": -0.04, "angle_from_the_leaving_atom": 114}, {"atoms": "Si2–O14", "group": "O(O)", "length_ang": 1.8, "bond_order": 0.52, "charge": -0.55, "hydrogen_bonds_accepted": 1, "angle_from_the_leaving_atom": 96}]}, {"point": "saddle 1", "what": "Between the two ends of its descents, Si11–O13 forms, Si2–Si11 breaks, O13–O14 breaks and H36 moves from O16 to O14.", "unstable_mode_per_cm": "396i", "that_mode_mostly_changes": ["O13–O14", "Si11–O13"], "free_energy_at_25_C_kJ_per_mol": {"ωB97M-V": -8.1, "PBE0-D3(BJ)": -12.2, "r²SCAN-D4": -44.6, "LC-ωPBE-D3(BJ)": 20.1, "ωB97M-V in C-PCM": -12.9}, "energy_without_thermal_terms_by_ωB97M-V_kJ_per_mol": -86.7, "centre": "Si2", "centre's_charge": 1.39, "centre's_neighbours": [{"atoms": "Si2–Si11", "group": "SiH(Si)(Si), which leaves", "length_ang": 2.514, "bond_order": 0.6, "charge": -0.04}, {"atoms": "Si2–F1", "group": "F", "length_ang": 1.663, "bond_order": 0.56, "charge": -0.61, "hydrogen_bonds_accepted": 0, "angle_from_the_leaving_atom": 90}, {"atoms": "Si2–F3", "group": "F", "length_ang": 1.68, "bond_order": 0.52, "charge": -0.63, "hydrogen_bonds_accepted": 0, "angle_from_the_leaving_atom": 164}, {"atoms": "Si2–Si4", "group": "SiH(Si)(Si)", "length_ang": 2.367, "bond_order": 0.85, "charge": -0.08, "angle_from_the_leaving_atom": 100}, {"atoms": "Si2–O13", "group": "O(O)", "length_ang": 1.694, "bond_order": 0.7, "charge": -0.58, "hydrogen_bonds_accepted": 0, "angle_from_the_leaving_atom": 70}], "other_changing_bonds": [{"atoms": "Si11–O13", "length_ang": 2.496, "bond_order": 0.15}, {"atoms": "O13–O14", "length_ang": 1.621, "bond_order": 0.8}]}, {"point": "the products' complex", "molecules": "Si₁₀H₁₅O₂F₂⁻ + 3 H₂O", "free_energy_at_25_C_kJ_per_mol": {"ωB97M-V": -562.3, "PBE0-D3(BJ)": -525.6, "r²SCAN-D4": -545.2, "LC-ωPBE-D3(BJ)": -545.3, "ωB97M-V in C-PCM": -566.5}, "energy_without_thermal_terms_by_ωB97M-V_kJ_per_mol": -647.2, "centre": "Si2", "centre's_charge": 1.61, "centre's_neighbours": [{"atoms": "Si2–Si11", "group": "SiH(O)(Si)(Si), which leaves", "length_ang": 3.111, "bond_order": 0, "charge": 0.71}, {"atoms": "Si2–F1", "group": "F", "length_ang": 1.756, "bond_order": 0.44, "charge": -0.62, "hydrogen_bonds_accepted": 1}, {"atoms": "Si2–F3", "group": "F", "length_ang": 1.749, "bond_order": 0.45, "charge": -0.65, "hydrogen_bonds_accepted": 0}, {"atoms": "Si2–Si4", "group": "SiH(Si)(Si)", "length_ang": 2.35, "bond_order": 0.85, "charge": -0.06}, {"atoms": "Si2–O13", "group": "OH", "length_ang": 1.686, "bond_order": 0.7, "charge": -0.88, "hydrogen_bonds_accepted": 1}, {"atoms": "Si2–O14", "group": "O(Si)", "length_ang": 1.664, "bond_order": 0.68, "charge": -1.0, "hydrogen_bonds_accepted": 0}]}], "barrier": {"at_25_C_kJ_per_mol": {"ωB97M-V": 39.2, "PBE0-D3(BJ)": 49.2, "r²SCAN-D4": 38.2, "LC-ωPBE-D3(BJ)": 46.5, "ωB97M-V in C-PCM": 40.9}, "range_over_the_methods_kJ_per_mol": 11.0, "that_range_as_percent_of_ωB97M-V's_barrier": 28, "by_ωB97M-V_it_runs": "from the separate reactants to held point 1", "its_parts_by_ωB97M-V_kJ_per_mol": {"energy_in_a_vacuum": -86.6, "the_continuum": 49.8, "zero_point_energy": 11.6, "thermal_enthalpy": -4.0, "minus_T_times_entropy": 68.3}, "the_same_rise_by_the_structures'_B3LYP-D4_kJ_per_mol": 48.0}, "rates": [{"celsius": 25, "barrier_by_ωB97M-V_kJ_per_mol": 39.2, "log10_of_the_rate_per_second_with_1_mol_per_L_of_etchant": {"ωB97M-V": 5.9, "PBE0-D3(BJ)": 4.2, "r²SCAN-D4": 6.1, "LC-ωPBE-D3(BJ)": 4.7, "ωB97M-V in C-PCM": 5.6}, "log10_of_the_dilute_rate_constant_from_the_separate_reactants_by_ωB97M-V_L_per_mol_s": 5.9}, {"celsius": 80, "barrier_by_ωB97M-V_kJ_per_mol": 51.3, "log10_of_the_rate_per_second_with_1_mol_per_L_of_etchant": {"ωB97M-V": 5.3, "PBE0-D3(BJ)": 3.9, "r²SCAN-D4": 5.4, "LC-ωPBE-D3(BJ)": 4.2, "ωB97M-V in C-PCM": 5.0}}], "another_path": {"mechanism": "oxidation in several steps", "points": ["the reactants' complex", {"point": "held point 2", "what": "No lower saddle was found for this part, in which Si2–O14 forms. In its place this is the structure relaxed with Si2–O14 held apart, from which DFT falls to the bonded side when it's let go.", "force_left_on_that_bond_eV_per_ang": 0.04, "free_energy_at_25_C_kJ_per_mol": {"ωB97M-V": 47.5, "PBE0-D3(BJ)": 56.2, "r²SCAN-D4": 46.1, "LC-ωPBE-D3(BJ)": 56.0, "ωB97M-V in C-PCM": 54.0}, "energy_without_thermal_terms_by_ωB97M-V_kJ_per_mol": -25.0, "centre": "Si2", "centre's_charge": 1.2, "centre's_neighbours": [{"atoms": "Si2–Si11", "group": "SiH(Si)(Si), which leaves", "length_ang": 2.351, "bond_order": 0.93, "charge": -0.03}, {"atoms": "Si2–F1", "group": "F", "length_ang": 1.639, "bond_order": 0.6, "charge": -0.59, "hydrogen_bonds_accepted": 0, "angle_from_the_leaving_atom": 105}, {"atoms": "Si2–F3", "group": "F", "length_ang": 1.626, "bond_order": 0.63, "charge": -0.57, "hydrogen_bonds_accepted": 0, "angle_from_the_leaving_atom": 114}, {"atoms": "Si2–Si4", "group": "SiH(Si)(Si)", "length_ang": 2.347, "bond_order": 0.93, "charge": -0.03, "angle_from_the_leaving_atom": 115}, {"atoms": "Si2–O14", "group": "OH(O)", "length_ang": 3.369, "bond_order": 0, "charge": -0.48, "hydrogen_bonds_accepted": 0, "angle_from_the_leaving_atom": 81}]}, {"point": "intermediate 2", "what": "an adduct", "molecules": "Si₁₀H₁₅O₂F₂⁻ + 3 H₂O", "free_energy_at_25_C_kJ_per_mol": {"ωB97M-V": 26.3, "PBE0-D3(BJ)": 38.5, "r²SCAN-D4": 27.5, "LC-ωPBE-D3(BJ)": 35.0, "ωB97M-V in C-PCM": 25.4}, "energy_without_thermal_terms_by_ωB97M-V_kJ_per_mol": -54.6, "centre": "Si2", "centre's_charge": 1.21, "centre's_neighbours": [{"atoms": "Si2–Si11", "group": "SiH(Si)(Si), which leaves", "length_ang": 2.35, "bond_order": 0.91, "charge": -0.01}, {"atoms": "Si2–F1", "group": "F", "length_ang": 1.712, "bond_order": 0.49, "charge": -0.64, "hydrogen_bonds_accepted": 0, "angle_from_the_leaving_atom": 94}, {"atoms": "Si2–F3", "group": "F", "length_ang": 1.65, "bond_order": 0.6, "charge": -0.59, "hydrogen_bonds_accepted": 0, "angle_from_the_leaving_atom": 123}, {"atoms": "Si2–Si4", "group": "SiH(Si)(Si)", "length_ang": 2.362, "bond_order": 0.89, "charge": -0.04, "angle_from_the_leaving_atom": 115}, {"atoms": "Si2–O14", "group": "OH(O)", "length_ang": 1.988, "bond_order": 0.36, "charge": -0.41, "hydrogen_bonds_accepted": 0, "angle_from_the_leaving_atom": 89}]}, {"point": "saddle 2", "what": "Between the two ends of its descents, H32 moves from O14 to O16, H33 moves from O15 to O17, H35 moves from O16 to O15 and H38 moves from O17 to O13.", "unstable_mode_per_cm": "561i", "that_mode_mostly_changes": ["O14–H32", "O16–H32"], "free_energy_at_25_C_kJ_per_mol": {"ωB97M-V": 45.2, "PBE0-D3(BJ)": 43.6, "r²SCAN-D4": 26.6, "LC-ωPBE-D3(BJ)": 45.8, "ωB97M-V in C-PCM": 43.7}, "energy_without_thermal_terms_by_ωB97M-V_kJ_per_mol": -22.9, "centre": "Si2", "centre's_charge": 1.23, "centre's_neighbours": [{"atoms": "Si2–Si11", "group": "SiH(Si)(Si), which leaves", "length_ang": 2.354, "bond_order": 0.9, "charge": -0.02}, {"atoms": "Si2–F1", "group": "F", "length_ang": 1.731, "bond_order": 0.47, "charge": -0.65, "hydrogen_bonds_accepted": 0, "angle_from_the_leaving_atom": 93}, {"atoms": "Si2–F3", "group": "F", "length_ang": 1.66, "bond_order": 0.59, "charge": -0.6, "hydrogen_bonds_accepted": 0, "angle_from_the_leaving_atom": 121}, {"atoms": "Si2–Si4", "group": "SiH(Si)(Si)", "length_ang": 2.369, "bond_order": 0.88, "charge": -0.04, "angle_from_the_leaving_atom": 114}, {"atoms": "Si2–O14", "group": "O(O)", "length_ang": 1.872, "bond_order": 0.45, "charge": -0.47, "hydrogen_bonds_accepted": 1, "angle_from_the_leaving_atom": 93}], "other_changing_bonds": [{"atoms": "O13–H38", "length_ang": 1.077, "bond_order": 0.57}, {"atoms": "O14–H32", "length_ang": 1.254, "bond_order": 0.37}, {"atoms": "O15–H33", "length_ang": 1.071, "bond_order": 0.59}, {"atoms": "O15–H35", "length_ang": 1.446, "bond_order": 0.24}, {"atoms": "O16–H32", "length_ang": 1.164, "bond_order": 0.47}, {"atoms": "O16–H35", "length_ang": 1.058, "bond_order": 0.6}, {"atoms": "O17–H33", "length_ang": 1.426, "bond_order": 0.27}, {"atoms": "O17–H38", "length_ang": 1.407, "bond_order": 0.29}]}, "intermediate 1", "saddle 1", "the products' complex"], "barrier_at_25_C_kJ_per_mol": {"ωB97M-V": 47.5, "PBE0-D3(BJ)": 56.2, "r²SCAN-D4": 46.1, "LC-ωPBE-D3(BJ)": 56.0, "ωB97M-V in C-PCM": 54.0}}, "net_reaction": {"about": "That bond's reaction with the neutral reagent, between separate molecules in the continuum with no explicit water, each at 1 mol/L but for water, which is pure. The path's own products may differ from these, as by taking up water. Against eight measured equilibria, ωB97M-V's net reactions are 28 kJ/mol (109%) too favourable for the four in which HF replaces a borate's OH, and 6 (47%) off on average for the rest.", "smiles": "F[Si]1(F)[SiH]2[SiH2][SiH]3[SiH2][SiH]([SiH2]2)[SiH2][SiH]1[SiH2]3 + OO >> F[Si]1(F)O[SiH]2[SiH2][SiH]3[SiH2][SiH]([SiH2]2)[SiH2][SiH]1[SiH2]3 + O", "free_energy_at_25_C_kJ_per_mol": {"ωB97M-V": -519.0, "PBE0-D3(BJ)": -493.5, "r²SCAN-D4": -509.1, "LC-ωPBE-D3(BJ)": -508.3, "CCSD(T)": -526.3, "ωB97M-V in C-PCM": -521.2}, "energy_without_thermal_terms_by_ωB97M-V_kJ_per_mol": -535.6}, "other_saddles_or_held_points": {"about": "These are the structures' own B3LYP-D4 energies, with no thermal terms, above the reactants' complex. None is on the paths above.", "list": [{"between": ["an adduct", "an adduct"], "is_a_saddle": true, "energy_kJ_per_mol": -3.4, "changing_bonds_ang": ["O–H 1.24", "O–H 1.10", "O–H 1.36", "O–H 1.19"]}, {"between": ["the products' complex", "an adduct"], "is_a_saddle": true, "energy_kJ_per_mol": 2.5, "changing_bonds_ang": ["Si–O 2.67", "O–O 1.63", "O–H 2.03"]}, {"between": ["the reactants' complex", "an adduct"], "is_a_saddle": false, "energy_kJ_per_mol": 9.7, "changing_bonds_ang": ["Si–O 3.37"]}]}, "starts_in_the_search": 8273, "doubts": ["Some of these results are doubtful; see the notes after them."], "series": ["A bond on an edge of a ten-atom cage cut from silicon and capped with H, as on a (100) face, in which what changes is the centre's groups", "Si–Si bonds of a centre with F in cages cut from silicon, in which what changes is the site", "SiF₂–Si on an edge of a ten-atom cage cut from silicon and capped with H, as on a (100) face with each etchant"], "structures_ang": {"the separate cluster": ["F -0.947 2.317 -2.902", "Si 0.099 1.956 -1.706", "F 1.223 3.128 -1.841", "Si 1.082 -0.136 -2.120", "Si -0.638 -1.732 -2.007", "Si -1.687 -1.630 0.091", "Si -0.101 -2.027 1.776", "Si 1.587 -0.398 1.684", "Si 2.649 -0.502 -0.408", "Si 0.638 1.725 2.015", "Si -0.984 2.141 0.367", "Si -2.651 0.487 0.412", "H 1.729 -0.119 -3.462", "H -0.054 -3.086 -2.210", "H -1.624 -1.478 -3.092", "H -2.758 -2.667 0.150", "H 0.496 -3.379 1.594", "H -0.765 -1.987 3.108", "H 2.594 -0.653 2.754", "H 3.726 0.521 -0.493", "H 3.261 -1.846 -0.592", "H 1.689 2.777 1.952", "H -0.007 1.783 3.355", "H -1.562 3.508 0.496", "H -3.341 0.531 1.730", "H -3.653 0.766 -0.652"], "the reactants' complex": ["F 0.801 -2.111 -1.908", "Si 1.149 -1.579 -0.414", "F 2.300 -2.659 0.035", "Si 2.193 0.519 -0.375", "Si 0.674 2.296 -0.440", "Si -1.008 1.975 1.155", "Si 0.043 2.049 3.257", "Si 1.602 0.300 3.424", "Si 3.223 0.552 1.741", "Si 0.487 -1.758 3.200", "Si -0.606 -1.850 1.118", "Si -2.129 -0.078 1.071", "O -1.062 0.126 -1.725", "O -2.090 1.067 -2.168", "O -1.040 -1.760 -4.929", "O 0.488 0.314 -3.810", "O -2.239 -2.088 -2.407", "H 3.223 0.592 -1.450", "H 0.198 2.636 -1.800", "H 1.454 3.481 0.037", "H -1.998 3.090 1.085", "H -0.964 1.916 4.347", "H 0.745 3.350 3.444", "H 2.273 0.344 4.757", "H 3.927 1.851 1.936", "H 4.234 -0.537 1.842", "H -0.511 -1.893 4.297", "H 1.460 -2.879 3.324", "H -1.253 -3.179 0.927", "H -2.893 -0.177 2.353", "H -3.153 -0.182 -0.001", "H -2.823 0.887 -1.554", "H -0.465 -1.009 -4.658", "H -1.540 -1.960 -4.105", "H -0.085 0.268 -2.971", "H 0.345 1.202 -4.166", "H -1.774 -1.233 -2.100", "H -3.185 -1.887 -2.371"], "held point 1": ["F -1.473 -1.675 3.244", "Si -1.157 -1.388 1.660", "F -2.207 -2.405 0.953", "Si 1.096 -1.959 1.357", "Si 2.069 -1.066 -0.578", "Si 1.555 1.208 -0.778", "Si 2.607 2.275 1.033", "Si 1.739 1.438 3.050", "Si 2.133 -0.877 3.173", "Si -0.560 1.922 3.127", "Si -1.649 0.880 1.320", "Si -0.726 1.729 -0.660", "O -0.797 -1.304 -1.684", "O -0.733 -2.749 -1.921", "O -0.150 -0.461 -4.036", "O -3.372 -1.043 -1.916", "O -2.897 -0.223 -4.558", "H 1.272 -3.436 1.460", "H 1.852 -1.883 -1.797", "H 3.540 -1.127 -0.313", "H 2.119 1.738 -2.054", "H 4.076 2.038 0.985", "H 2.376 3.745 0.972", "H 2.412 2.107 4.202", "H 3.602 -1.119 3.131", "H 1.614 -1.411 4.461", "H -1.144 1.455 4.414", "H -0.748 3.397 3.042", "H -3.122 1.097 1.393", "H -1.487 1.310 -1.860", "H -0.833 3.214 -0.563", "H 0.225 -2.914 -1.969", "H -0.368 -0.753 -3.078", "H 0.266 0.409 -3.954", "H -2.366 -1.114 -1.765", "H -3.666 -0.315 -1.349", "H -3.185 -0.481 -3.652", "H -1.915 -0.257 -4.489"], "intermediate 1": ["F -0.445 -2.079 -2.691", "Si -1.042 -0.796 -1.673", "F -2.327 -0.646 -2.726", "Si 1.076 0.281 -1.755", "Si 1.434 1.479 0.229", "Si 1.162 0.049 2.073", "Si 2.803 -1.625 1.919", "Si 2.477 -2.867 -0.047", "Si 2.715 -1.393 -1.861", "Si 0.351 -3.866 0.052", "Si -1.315 -2.217 0.187", "Si -0.911 -1.051 2.181", "O -2.935 0.689 -0.353", "O -1.552 0.716 -0.839", "O -1.840 4.639 0.026", "O -1.518 3.062 -2.170", "O -2.663 2.555 1.595", "H 1.237 1.190 -2.931", "H 0.535 2.659 0.345", "H 2.834 1.998 0.298", "H 1.378 0.818 3.336", "H 2.726 -2.522 3.108", "H 4.164 -1.015 1.912", "H 3.524 -3.930 -0.128", "H 4.086 -0.806 -1.784", "H 2.640 -2.143 -3.146", "H 0.332 -4.754 1.251", "H 0.154 -4.744 -1.136", "H -2.647 -2.892 0.261", "H -1.997 -0.088 2.505", "H -0.832 -2.004 3.327", "H -1.539 2.169 -1.735", "H -2.325 3.341 1.094", "H -0.960 4.966 0.268", "H -1.701 4.125 -0.811", "H -2.282 3.075 -2.764", "H -1.932 2.292 2.176", "H -2.865 1.332 0.403"], "saddle 1": ["F -2.772 -0.507 2.177", "Si -1.141 -0.423 1.864", "F -0.782 -1.261 3.276", "Si -0.396 -2.166 0.446", "Si -2.117 -2.866 -0.993", "Si -2.692 -1.168 -2.504", "Si -0.818 -0.626 -3.808", "Si 0.925 0.106 -2.417", "Si 1.431 -1.631 -0.929", "Si 0.214 1.985 -1.210", "Si -1.579 1.383 0.171", "Si -3.319 0.726 -1.277", "O -0.266 0.974 2.255", "O 0.665 1.025 3.580", "O 3.695 1.171 1.252", "O 2.122 3.057 2.495", "O 2.570 -0.790 2.821", "H 0.007 -3.364 1.245", "H -1.672 -4.076 -1.742", "H -3.320 -3.257 -0.204", "H -3.801 -1.633 -3.390", "H -1.178 0.443 -4.783", "H -0.374 -1.813 -4.594", "H 2.127 0.420 -3.247", "H 1.783 -2.851 -1.714", "H 2.628 -1.274 -0.121", "H -0.160 3.058 -2.179", "H 1.355 2.510 -0.407", "H -2.088 2.643 0.800", "H -3.686 1.815 -2.231", "H -4.553 0.408 -0.501", "H 1.318 0.308 3.364", "H 3.158 1.913 1.629", "H 3.373 1.070 0.343", "H 1.551 3.461 1.823", "H 1.548 2.379 2.940", "H 3.052 -0.156 2.233", "H 3.192 -0.994 3.536"], "the products' complex": ["F -1.165 1.815 -1.621", "Si -1.014 0.066 -1.619", "F -0.877 -1.674 -1.725", "Si 1.260 0.301 -2.163", "Si 2.323 1.701 -0.603", "Si 2.505 0.770 1.549", "Si 3.502 -1.350 1.407", "Si 2.211 -2.723 0.006", "Si 2.313 -1.790 -2.146", "Si 0.066 -2.905 0.948", "Si -0.996 -0.844 1.356", "Si 0.442 0.503 2.636", "O -2.327 0.032 -2.676", "O -1.382 0.010 0.003", "O -4.160 1.871 1.036", "O -1.818 3.237 0.578", "O -4.696 1.184 -1.643", "H 1.444 0.947 -3.499", "H 1.611 3.007 -0.509", "H 3.715 2.000 -1.052", "H 3.369 1.667 2.374", "H 3.608 -1.944 2.770", "H 4.885 -1.230 0.862", "H 2.823 -4.087 -0.014", "H 3.761 -1.683 -2.497", "H 1.696 -2.710 -3.142", "H 0.274 -3.503 2.303", "H -0.787 -3.858 0.188", "H -2.258 -1.098 2.109", "H -0.182 1.838 2.873", "H 0.687 -0.120 3.969", "H -1.161 3.105 1.277", "H -3.866 0.803 -2.001", "H -3.954 1.075 1.549", "H -3.300 2.351 0.953", "H -1.495 2.705 -0.183", "H -4.495 1.394 -0.704", "H -2.561 -0.867 -2.950"], "held point 2": ["F 2.068 -0.786 2.465", "Si 0.913 -0.804 1.302", "F 0.287 -2.288 1.525", "Si 2.054 -0.530 -0.730", "Si 0.626 0.058 -2.493", "Si -0.700 1.893 -1.873", "Si 0.744 3.703 -1.480", "Si 2.188 3.187 0.299", "Si 3.462 1.308 -0.301", "Si 0.930 2.754 2.236", "Si -0.543 0.958 1.853", "Si -1.950 1.609 0.092", "O -1.692 -2.948 -1.253", "O -1.660 -1.575 -0.731", "O 0.667 -4.014 -1.007", "O -3.043 -1.980 1.720", "O -2.661 -4.446 0.623", "H 2.876 -1.734 -1.029", "H 1.510 0.529 -3.600", "H -0.157 -1.091 -3.006", "H -1.622 2.237 -2.995", "H -0.047 4.921 -1.148", "H 1.550 3.995 -2.698", "H 3.102 4.337 0.560", "H 4.247 1.622 -1.526", "H 4.420 0.966 0.787", "H 0.140 3.966 2.590", "H 1.836 2.443 3.375", "H -1.299 0.627 3.092", "H -2.493 2.945 0.470", "H -3.101 0.690 -0.079", "H -2.168 -1.646 0.108", "H -0.239 -3.559 -1.098", "H 0.917 -3.862 -0.085", "H -3.979 -1.738 1.669", "H -3.010 -2.940 1.482", "H -1.915 -4.920 1.020", "H -2.256 -3.888 -0.135"], "intermediate 2": ["F -0.227 0.169 -3.158", "Si 0.172 -0.615 -1.690", "F 0.589 -1.981 -2.517", "Si -1.982 -0.359 -0.756", "Si -2.793 1.675 -1.599", "Si -1.297 3.409 -1.070", "Si -1.212 3.561 1.272", "Si -0.372 1.555 2.157", "Si -1.848 -0.179 1.580", "Si 1.797 1.269 1.304", "Si 1.729 1.017 -1.027", "Si 0.883 3.041 -1.871", "O 2.008 -2.139 -0.002", "O 0.631 -1.647 -0.054", "O 1.805 -4.664 -0.686", "O -0.675 -3.903 0.153", "O 2.153 -2.734 2.563", "H -2.897 -1.474 -1.141", "H -4.110 2.006 -0.983", "H -3.000 1.591 -3.071", "H -1.821 4.694 -1.623", "H -0.335 4.695 1.680", "H -2.576 3.831 1.811", "H -0.305 1.670 3.645", "H -3.188 0.163 2.140", "H -1.424 -1.461 2.204", "H 2.483 0.141 1.987", "H 2.560 2.508 1.634", "H 3.098 0.791 -1.576", "H 0.885 3.056 -3.361", "H 1.720 4.191 -1.420", "H 0.067 -2.480 0.075", "H 1.952 -3.680 -0.497", "H 1.871 -4.757 -1.648", "H 0.120 -4.414 -0.143", "H -0.829 -4.173 1.072", "H 2.250 -1.891 3.027", "H 2.118 -2.481 1.588"], "saddle 2": ["F -0.433 -2.052 -2.670", "Si -0.978 -0.734 -1.690", "F -2.196 -0.470 -2.787", "Si 1.147 0.311 -1.772", "Si 1.543 1.499 0.212", "Si 1.271 0.071 2.058", "Si 2.855 -1.653 1.879", "Si 2.454 -2.885 -0.080", "Si 2.729 -1.417 -1.894", "Si 0.296 -3.808 0.057", "Si -1.310 -2.099 0.198", "Si -0.844 -0.944 2.184", "O -2.930 0.738 -0.326", "O -1.552 0.806 -0.793", "O -1.996 4.390 0.098", "O -1.449 2.961 -1.879", "O -2.972 2.510 1.412", "H 1.303 1.216 -2.950", "H 0.654 2.686 0.337", "H 2.948 2.002 0.247", "H 1.527 0.836 3.315", "H 2.768 -2.544 3.071", "H 4.233 -1.084 1.846", "H 3.462 -3.983 -0.176", "H 4.115 -0.868 -1.823", "H 2.618 -2.154 -3.183", "H 0.263 -4.674 1.272", "H 0.051 -4.696 -1.114", "H -2.668 -2.716 0.269", "H -1.885 0.061 2.524", "H -0.790 -1.911 3.320", "H -1.501 1.901 -1.402", "H -2.384 3.612 0.725", "H -1.177 4.694 0.517", "H -1.666 3.627 -1.086", "H -2.160 3.045 -2.535", "H -2.415 2.249 2.159", "H -2.929 1.477 0.458"]}, "notes_on_the_results": {"doubts": ["The highest point of the climb is held point 1, and no saddle, so the barrier is only a rough one."]}, "run_times": ["search by a learned potential (OrbMol-v2) plus a model of solvation (38 atoms): 846 s on 32 vCPUs (AMD EPYC).", "convergence of saddles, with the descents to their ends, by B3LYP-D4 in C-PCM water, in PySCF, 8 runs (38 atoms): 1,377 to 3,723 s each on 32 vCPUs (AMD EPYC, Intel Xeon).", "relaxation of the lowest candidates by B3LYP-D4 in C-PCM water, in PySCF, 5 runs (38 atoms): 125 to 2,588 s each on 32 vCPUs (AMD EPYC, Intel Xeon).", "vibrations by B3LYP-D4 in C-PCM water, in PySCF, 18 runs (26 to 38 atoms): 917 to 2,295 s each on 32 vCPUs (AMD EPYC, Intel Xeon).", "search by a learned potential (OrbMol-v2) plus a model of solvation, 3 runs (12 to 27 atoms): 43 to 329 s each on 16 vCPUs (AMD EPYC).", "relaxation of the lowest candidates by B3LYP-D4 in C-PCM water, in PySCF, 2 runs (26 to 27 atoms): 85 to 118 s each on 16 vCPUs (AMD EPYC).", "relaxation of the lowest candidates by B3LYP-D4 in C-PCM water, in PySCF, 3 runs (3 to 12 atoms): 17 to 139 s each on 4 vCPUs (AMD EPYC).", "vibrations by B3LYP-D4 in C-PCM water, in PySCF, 3 runs (3 to 12 atoms): 7 to 170 s each on 4 vCPUs (AMD EPYC).", "search by a learned potential (OrbMol-v2) plus a model of solvation, 2 runs (3 to 4 atoms): 10 to 60 s each on 4 vCPUs (AMD EPYC).", "def2-TZVPD single points in PySCF, in four functionals in SMD water, and in ωB97M-V also in C-PCM and a vacuum, 8 runs (38 atoms): 996 to 1,304 s each on 16 vCPUs (AMD EPYC, Intel Xeon).", "def2-TZVPD single points in PySCF, in four functionals in SMD water, and in ωB97M-V also in C-PCM and a vacuum, 2 runs (26 to 27 atoms): 649 to 669 s each on 8 vCPUs (AMD EPYC, Intel Xeon).", "def2-TZVPD single points in PySCF, in four functionals in SMD water, and in ωB97M-V also in C-PCM and a vacuum, 3 runs (3 to 12 atoms): 18 to 158 s each on 4 vCPUs (AMD EPYC, Intel Xeon)."]}